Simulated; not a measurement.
{"formula": "ZrRhZnAl", "space_group": "F-43m", "property": "orbital make-up of the electronic states", "method": {"name": "r²SCAN, with Löwdin's projections of the states", "program": "our DFT code", "known_error": "In our tests on 61 crystals, our DFT code and VASP agreed within 0.05 eV on a centre and 1 point on a share nine times in ten, but another choice of orbitals often changes a share by 10 to 60% of itself, and typically moves a centre by 0.1 eV, or by 0.3 for an early metal's d and 0.7 for a metal's p."}, "notes": ["Our DFT code projects the states on free atoms' orbitals, made orthogonal by Löwdin's method, and our own script averages over energy, so counts and shares are approximate.", "A shell's centre is the mean energy of the middle 80% of its filled states, over all its element's atoms, and its marks are the means around their 10% and 90% points. Its count includes its share of the bonds, so a formally empty shell has one too.", "In our tests against measurement (in arXiv:1505.05245 and arXiv:2007.11150), r²SCAN put the d states of Zn and Cd 1.6 to 3.2 eV too high.", "Energies are from the Fermi level, and states are counted down to −12 eV, or −17 for Zr 4d, Zn 3d and Al 3p. A shell may have gaps between its marks, so its centre is a mean and needn't be a level. Weight in a distant band can pull a mark far out, and the centre too.", "Densities of states are of both spins, and are converged to about 5%, except beside narrow peaks and in dips. Those at the Fermi level are averaged over about 0.1 eV, so beside a steep edge they take in its tail.", "The rest of the states lies in shells that aren't named, such as most elements' outer s, or in no orbital, as between the atoms. Most metals' empty p shells aren't projected on, so their neighbours' counts and shares take in part of that weight."], "structure": {"cell": {"a": 6.328}, "sites": [["Zr", "4a", 0, 0, 0], ["Rh", "4c", 0.25, 0.25, 0.25], ["Zn", "4d", 0.75, 0.75, 0.75], ["Al", "4b", 0.5, 0.5, 0.5]], "relaxed_in": "r²SCAN", "starting_structure": "a calculated one from the Alexandria database"}, "values": {"filled_shells": {"Zr 4d": {"electrons_per_atom": 3.4, "centre_eV": -2.35, "lower_mark_eV": -5.9, "upper_mark_eV": -0.3}, "Rh 4d": {"electrons_per_atom": 8.4, "centre_eV": -2.71, "lower_mark_eV": -4.3, "upper_mark_eV": -1.2}, "Zn 3d": {"electrons_per_atom": 9.9, "centre_eV": -7.69, "lower_mark_eV": -7.9, "upper_mark_eV": -7.5}, "Al 3p": {"electrons_per_atom": 2.7, "centre_eV": -3.1, "lower_mark_eV": -6.4, "upper_mark_eV": -0.6}}, "states_at_the_fermi_level_per_eV_per_atom": 0.27, "mean_states_per_eV_per_atom_in_ranges_from_the_fermi_level": {"−1.5 to 0 eV": 0.63, "−0.3 to 0 eV": 0.57, "0 to 0.3 eV": 0.13, "0 to 1.5 eV": 0.26}, "shares_at_the_fermi_level_percent": {"Zr 4d": 47, "Rh 4d": 28, "Al 3p": 17, "Zn 3d": 1, "the rest": 8}, "states_at_the_fermi_level_per_eV_per_atom_of_its_element": {"Zr 4d": 0.5, "Rh 4d": 0.3, "Zn 3d": 0.015, "Al 3p": 0.18}}, "ground_state": {"method": "r²SCAN", "program": "our DFT code", "energy_above_hull_meV_per_atom": 81, "magnetic_order": "none"}, "notes_on_the_results": {"notes": ["Within 1.5 eV of the Fermi level the density of states, per eV and atom and averaged over about 0.1 eV, is highest (0.78) at −1.35 eV. It stays above half of that from −1.53 to −0.03 eV, which reaches beyond those 1.5 eV. Within 1.5 eV of the Fermi level it is lowest (0.11) at +0.15 eV."]}, "run_times": {"this_property": ["Our DFT code, r²SCAN single point with density of states (4 atoms, 10×10×10 k-mesh, 18×18×18 k-mesh for the density of states): 22 s on 4 vCPUs (Intel Xeon)."]}}